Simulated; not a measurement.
{"formula": "CeHSe", "space_group": "P6_3/mmc", "property": "phonon spectrum", "method": {"name": "harmonic phonons by finite displacements in r²SCAN", "program": "The DFT code for the forces and phonopy 4.13 for the interpolation, with our own scripts for the force constants and sums", "known_error": "Our tests against measurement had no spectrum whose electrons changed their state."}, "notes": ["The remaining notes are on the crystal's structure and ground state.", "r²SCAN leaves the 4f electron of trivalent Ce at the Fermi level, which can make an insulator a metal. A partly filled 4f shell has several states in r²SCAN, and a calculation can end in one that is up to 0.1 eV per atom above the lowest.", "Beside the open 4f shell of trivalent Ce, Eu or Yb, the gap in r²SCAN usually opens at the 4f levels, and was 4 to 8 times too narrow in our tests on five oxides.", "r²SCAN can choose the wrong magnetic order, or give one to a crystal that really has none."], "caution": "Some of these results are doubtful; see the notes after them.", "values": {"has_imaginary_modes": null, "highest_frequency_cm-1": null, "mean_frequency_cm-1": null, "zero_point_energy_meV_per_atom": null, "vibrational_entropy_J_per_K_mol_atoms": null, "isochoric_heat_capacity_J_per_K_mol_atoms": null}, "structure": {"cell": {"a": 4.06, "c": 8.002}, "sites": [["Ce", "2c", "1/3", "2/3", 0.25], ["H", "2d", "1/3", "2/3", 0.75], ["Se", "2a", 0, 0, 0]], "relaxed_in": "r²SCAN", "starting_structure": "a calculated one from the Materials Project"}, "ground_state": {"method": "r²SCAN", "program": "dft", "energy_above_hull_meV_per_atom": 0, "magnetic_order": "ferromagnetic", "kind_of_order_is_decided_in_this_method": false}, "notes_on_the_results": {"notes": ["The spectrum isn't settled, since shifts of the atoms by about 0.003 Å changed the energy or the moments by more than harmonic forces allow.", "So the following numbers, which the forces give all the same, don't count as values. They may be far off, and show neither that the crystal is stable nor that it would distort. They were found by frozen waves at 6 distinct wavevectors, interpolated by phonopy from a superlattice that is at least 8 Å across. Its magnetic state has less symmetry than its space group, as has any distortion that comes with it, which can split modes, and where it makes two kinds of one named point, the softer is listed. The lowest mode is 81i cm⁻¹ at M.", "At Γ the optical modes are at 92, 118, 125, 141, 145, 148, 149, 160, 181, 714, 770, 858, 969, 991 and 992 cm⁻¹. That is without the field of a longitudinal wave, with which the highest is 1086 cm⁻¹. No mode elsewhere is higher.", "On the zone's boundary, where a wave doubles the cell, the lowest mode at each point is 81i cm⁻¹ at M, 20i cm⁻¹ at L and 20 cm⁻¹ at A.", "With every imaginary mode, which is 1.1% of all, taken as a real one of the same size, the sums over the zone give a mean frequency of 381 cm⁻¹, a zero-point energy of 70.8 meV per atom, and at 298 K an entropy of 27.6 and a heat capacity of 18.3 J/(K·mol of atoms). The lowest gap in the spectrum runs from 208 to 710 cm⁻¹.", "The remaining notes are on the crystal's structure and ground state.", "The magnetic order is undecided, since the lowest states are too close to rank with confidence.", "The gap depends on the order: in r²SCAN and on the same k-points, another state, with opposed spins and no net moment, has a gap that is 0.22 eV wider.", "A distortion to a lower symmetry strains the crystal by up to 0.4% and shifts atoms by up to 0.02 Å, which is averaged out in the structure that is given."]}, "run_times": {"this_property": ["r²SCAN single point (6 atoms, 480 k-points, spin-polarised): 1.8 min on 4 vCPUs (AMD EPYC).", "r²SCAN single point, 30 runs (spin-polarised): from 2.4 min (6 atoms, 480 k-points) to 55 min (12 atoms, 240 k-points) on 16 vCPUs, summing to 15 h.", "r²SCAN single point, with its SCF unconverged, 25 runs (spin-polarised): from 7.0 min to 46 min (both of those: 12 atoms, 240 k-points) on 16 vCPUs, summing to 8.4 h.", "PBEsol+U single point, 5 runs (spin-polarised): from 34 s (6 atoms, 405 k-points) to 96 s (24 atoms, 24 k-points) on 4 vCPUs (AMD EPYC), summing to 5.2 min.", "PBEsol+U single point, 2 runs (24 atoms, spin-polarised): 56 s (96 k-points) and 2.1 min (24 k-points) on 16 vCPUs (AMD EPYC).", "PBEsol+U search for the lowest filling of the orbitals, 2 runs (24 atoms, 8 k-points, spin-polarised, light settings): 33 to 89 s each on 4 vCPUs (AMD EPYC).", "PBEsol+U relaxation (24 atoms, 24 k-points, spin-polarised, 8 steps): 1.9 min on 16 vCPUs (AMD EPYC).", "PBEsol+U single point with band energies, 2 runs (6 atoms, 405 k-points, spin-polarised): 26 s (bands at 19 k-points) and 35 s (bands at 110 k-points) on 4 vCPUs (AMD EPYC).", "PBEsol+U DFPT permittivity and Born charges with their ground state (6 atoms, 144 k-points, 1,152-point k-mesh for the field's response in a reduced basis, 2,304-point k-mesh for the sum of the electric susceptibility, spin-polarised): 4.6 min on 16 vCPUs (AMD EPYC).", "phonopy, phonon spectrum and thermal properties from given force constants (6 atoms): 2 s on 4 vCPUs (AMD EPYC).", "Together these used 376 vCPU-hours."]}}